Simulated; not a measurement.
{"guest": "Mg", "face": "ε-TaN(10-11)", "about": "Mg in place of N, from the face inwards. That bears on whether it gathers at the face of a growing film of TaN, or is buried in it. The face was cut from the crystal with a = 5.21, c = 2.91 Å, with N outermost.", "method": "Plane-wave PAW DFT in VASP 6.6.1, with its usual datasets at 450 eV. rev-vdW-DF2 made the structures, from the proposals of the learned potential PET-MAD. RPBE, BEEF-vdW and r²SCAN+rVV10 are single points on those, with all lengths scaled to each one's own lattice. The face is an ideal one, in a small cell with no other defect, and energies are electronic unless they say otherwise. The slab is Ta45N45, 11.6 Å thick with its lowest 33 atoms held, in a cell of 0.84 nm² by 25.2 Å. Its k-mesh is 2×2 shifted for structures and 4×4 shifted for energies, which are extrapolated from a Gaussian smearing of 0.2 eV, and have a dipole correction. The slab's runs have no spin, and each state was tested for a magnet from one start in rev-vdW-DF2. Against rev-vdW-DF2's, lengths are +0.8% in RPBE, +0.4% in BEEF-vdW, -0.2% in r²SCAN+rVV10. The guest is counted from solid Mg, and the atom that it replaces from NH3 less 3/2 H2, in the gas, which needn't be in equilibrium with this compound.", "search": "One N atom was replaced in each of 4 of its planes. At each site, PET-MAD relaxed 32 starts up to 1.5 Å off the site, and DFT the lowest one or two that stayed within 2.4 Å of it and left the other atoms on theirs. Any structure in which whole planes of the film had slid was set aside, even if lower, since these values are for the unfaulted film. The guest may be lower between the atoms, on top of the face, or where a neighbour has filled the site, none of which is sought here, and nor is any barrier.", "known_errors": ["Our check against measurements, mostly quoted ones, had only lone atoms in pure metals, with no halogen and only two on a lattice site. It added the interstitials' zero-point energies. For the deepest H's energy against the enthalpy of solution in the bulk, in 14 cases (H), rev-vdW-DF2 was off by a mean 0.11 eV (24% of their mean size), and by 21% in the changes between them, which met our mark. The first figure is 42% in RPBE, 52% in BEEF-vdW and 23% in r²SCAN+rVV10. For the face's state against the deepest, beside the enthalpy of segregation, in 15 cases (C, S, Si and H), rev-vdW-DF2 was off by a mean 0.29 eV (23% of their mean size), and by 56% in the changes between them, which missed our mark. The first figure is 25% in RPBE, 25% in BEEF-vdW and 30% in r²SCAN+rVV10. Those on a lattice site were off by 0.70 eV (50%) and 0.75 eV (79%), against measurements that we had marked beforehand as weak.", "In random samples, the differences between a case's states and tops moved by a mean 0.01 eV (1% of their mean size) and at most 0.10 eV, in 174 cases, with two more k-points each way in rev-vdW-DF2. Lone atoms' formation energies then moved by a mean 0.01 eV (1% of their mean size) and at most 0.14 eV, in 171 cases. The Bader charges' grid wasn't tested.", "Our DFT code, a second code with its own datasets, differed on the energies between states and tops by a mean 0.02 eV (1% of their mean size) and at most 0.14 eV, in 122 cases, and in r²SCAN+rVV10 by a mean 0.02 eV (1% of their mean size) and at most 0.15 eV, in 122 cases. It didn't repeat the formation energies.", "On lattice sites, a larger slab moved those differences in rev-vdW-DF2 by a mean 0.11 eV (13% of their mean size) and at most 0.53 eV, in 18 cases, and the formation energies by a mean 0.09 eV (5% of their mean size) and at most 0.59 eV, in 20 cases.", "Between the atoms, a larger slab moved those differences in rev-vdW-DF2 by a mean 0.08 eV (4% of their mean size) and at most 0.37 eV, in 9 cases, and the formation energies by a mean 0.05 eV (4% of their mean size) and at most 0.20 eV, in 9 cases.", "With three times the starts, on the same potential, 1 of 119 states and 1 of 15 tops were new or over 0.05 eV lower."], "sites": [{"site_under_the_outermost_atoms_Å": 0.0, "the_guest_lies": "beside or over the vacancy, rather than in it", "formation_energy_eV": {"rev-vdW-DF2": 1.8, "RPBE": 1.63, "BEEF-vdW": 1.8, "r²SCAN+rVV10": 1.91, "range": "0.28 eV, 16% of their mean size", "signs": "agree"}, "energy_over_that_at_4.8_Å_eV": {"rev-vdW-DF2": -8.21, "RPBE": -7.67, "BEEF-vdW": -7.89, "r²SCAN+rVV10": -8.65, "range": "0.98 eV, 12% of their mean size", "signs": "agree"}, "in_rev-vdW-DF2": {"move_off_the_site_Å": 1.82, "height_over_the_clean_face's_outermost_atoms_Å": 1.1, "nearest_neighbours_Å": {"N": [2.28], "Ta": [2.89, 2.92]}, "bader_charge_e": 0.9, "largest_move_of_a_film_atom_Å": 0.13, "it_and_its_neighbours_Å": "Mg 0.00 0.00 1.10; N -0.62 1.05 -0.82; Ta 1.95 -0.79 -0.89; Ta -1.37 -0.88 -1.33"}}, {"site_under_the_outermost_atoms_Å": 0.8, "the_guest_lies": "beside or over the vacancy, rather than in it", "formation_energy_eV": {"rev-vdW-DF2": 1.27, "RPBE": 0.96, "BEEF-vdW": 1.17, "r²SCAN+rVV10": 1.33, "range": "0.37 eV, 31% of their mean size", "signs": "agree"}, "energy_over_that_at_4.8_Å_eV": {"rev-vdW-DF2": -8.74, "RPBE": -8.34, "BEEF-vdW": -8.52, "r²SCAN+rVV10": -9.23, "range": "0.89 eV, 10% of their mean size", "signs": "agree"}, "in_rev-vdW-DF2": {"move_off_the_site_Å": 2.01, "height_over_the_clean_face's_outermost_atoms_Å": 1.03, "nearest_neighbours_Å": {"N": [2.13], "Ta": [2.91, 2.93]}, "bader_charge_e": 1.07, "largest_move_of_a_film_atom_Å": 0.15, "it_and_its_neighbours_Å": "Mg 0.00 0.00 1.03; N 0.46 -1.83 0.03; Ta -1.07 -1.33 -1.33; Ta 1.35 2.11 -0.50"}}, {"site_under_the_outermost_atoms_Å": 2.4, "the_guest_lies": "beside or over the vacancy, rather than in it", "formation_energy_eV": {"rev-vdW-DF2": 8.25, "RPBE": 7.6, "BEEF-vdW": 7.91, "r²SCAN+rVV10": 8.56, "range": "0.96 eV, 12% of their mean size", "signs": "agree"}, "energy_over_that_at_4.8_Å_eV": {"rev-vdW-DF2": -1.76, "RPBE": -1.69, "BEEF-vdW": -1.78, "r²SCAN+rVV10": -2.0, "range": "0.31 eV, 17% of their mean size", "signs": "agree"}, "in_rev-vdW-DF2": {"move_off_the_site_Å": 1.18, "height_over_the_clean_face's_outermost_atoms_Å": -1.33, "nearest_neighbours_Å": {"N": [2.07, 2.08, 2.14], "Ta": [2.39, 2.42, 2.6, 2.65, 2.66, 3.01]}, "bader_charge_e": 1.45, "largest_move_of_a_film_atom_Å": 0.73, "it_and_its_neighbours_Å": "Mg 0.00 0.00 -1.33; N 1.36 0.80 0.02; N -0.33 -1.99 -0.81; N -1.99 0.70 -1.71; Ta 1.76 -1.15 -0.19; Ta -0.36 2.39 -1.22; Ta -2.24 -1.23 -0.89; Ta 0.46 -2.10 -2.88; Ta -1.07 0.43 -3.73; Ta 2.21 0.57 -3.30"}}, {"site_under_the_outermost_atoms_Å": 4.8, "the_guest_lies": "in the site", "formation_energy_eV": {"rev-vdW-DF2": 10.01, "RPBE": 9.29, "BEEF-vdW": 9.7, "r²SCAN+rVV10": 10.56, "range": "1.27 eV, 13% of their mean size", "signs": "agree"}, "in_rev-vdW-DF2": {"move_off_the_site_Å": 0.72, "height_over_the_clean_face's_outermost_atoms_Å": -4.36, "nearest_neighbours_Å": {"N": [2.26, 2.66], "Ta": [2.34, 2.37, 2.42, 2.66, 2.8, 2.8]}, "bader_charge_e": 1.27, "largest_move_of_a_film_atom_Å": 0.59, "it_and_its_neighbours_Å": "Mg 0.00 0.00 -4.36; N 0.22 0.97 -2.34; Ta 1.43 0.50 -6.15; Ta 0.08 -1.41 -2.46; Ta -1.54 1.68 -3.57; Ta -0.76 -2.38 -5.28; N 1.09 -2.42 -4.19; Ta 1.95 1.69 -3.28; Ta -2.16 0.23 -6.13"}}], "doubts": ["Some of these results are doubtful; see the notes after them."], "notes_on_the_results": {"doubts": ["The state at 2.4 Å isn't the lowest that was found. A structure with the guest over 2.4 Å from the site lies 6.06 eV lower, in rev-vdW-DF2 on the structures' mesh, and such structures weren't sought for themselves.", "The state at 4.8 Å isn't the lowest that was found. A structure with one of the film's atoms moved by over 1.5 Å lies 3.56 eV lower, in rev-vdW-DF2 on the structures' mesh, and such structures weren't sought for themselves."]}, "run_times": ["rev-vdW-DF2 single points on a crystal at several volumes in VASP, 2 runs (2 to 6 atoms): 472 to 495 s each on 16 vCPUs (AMD EPYC).", "RPBE single points on a crystal at several volumes in VASP, 2 runs (2 to 6 atoms): 32 to 100 s each on 16 vCPUs (AMD EPYC).", "BEEF-vdW single points on a crystal at several volumes in VASP, 2 runs (2 to 6 atoms): 449 to 478 s each on 16 vCPUs (AMD EPYC).", "r²SCAN+rVV10 single points on a crystal at several volumes in VASP, 2 runs (2 to 6 atoms): 168 to 345 s each on 16 vCPUs (AMD EPYC, Intel Xeon).", "a search with the learned potential PET-MAD, 5 runs (90 atoms): 92 to 178 s each on 16 vCPUs (AMD EPYC).", "rev-vdW-DF2 relaxation of a slab in VASP, with the learned potential PET-MAD choosing the steps, 8 runs (90 atoms): 542 to 2,080 s each on 16 vCPUs (AMD EPYC, Intel Xeon).", "rev-vdW-DF2 single point on a slab in VASP, with Bader's charges by critic2, 5 runs (90 atoms): 774 to 1,210 s each on 16 vCPUs (AMD EPYC, Intel Xeon).", "RPBE, BEEF-vdW and r²SCAN+rVV10 single points on a slab in VASP, 5 runs (90 atoms): 3,840 to 5,083 s each on 16 vCPUs (AMD EPYC, Intel Xeon).", "rev-vdW-DF2 test for spin in VASP, 5 runs (90 atoms): 1,203 to 1,875 s each on 16 vCPUs (AMD EPYC, Intel Xeon).", "rev-vdW-DF2 relaxation of a molecule, and its single points in four functionals, in VASP, 2 runs (2 to 4 atoms): 132 to 197 s each on 16 vCPUs (AMD EPYC, Intel Xeon)."]}